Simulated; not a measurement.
{"formula": "CrRh6Zn5", "space_group": "Cmmm", "property": "relaxed structure and formation energy", "method": {"name": "r²SCAN", "program": "dft", "known_error": "On magnetic metals in our tests, it missed measured formation enthalpies by 0.08 eV per atom and volumes by 2% on average. Its competing phases and elements may have used any of our builds. Put on one zero, their energies agreed within 0.13 meV per atom in nine of ten, but about one magnetic run in fifty ended in another state."}, "notes": ["A learned potential took the relaxation's first steps, and DFT finished it. No distortion of lower symmetry was looked for, except any that an order of spins or orbitals brings, so the crystal may be unstable against one.", "The hull is built from a list of measured and predicted phases of these elements, in the same method. Most of those were relaxed by a learned potential and then loosely by DFT, which in a few left the potential's cell as it was.", "In our tests the cohesive energies of 22 transition metals missed by 0.4 eV per atom on average, and a compound carries its elements' errors in proportion.", "The states at the Fermi level are averaged over about 0.1 eV.", "A label such as Rh1 counts that element's sites, in the structure's order.", "The formation energy is relative to antiferromagnetic bcc Cr, fcc Rh and hcp Zn.", "Our list of phases has no other structure of this formula, so none was compared.", "r²SCAN puts the magnetic metals Cr, Fe and Co too low in energy beside many of their compounds, so one that has been made can seem unstable, most of all where that element is among its competing phases. In our tests, the formation energies of CoSb, Co₂P, Zr₂Co, HfCo₂, FeGe, FeSi and Cr₃Si lay about 0.1 to 0.2 eV per atom above measured ones, but those of Pt's alloys with Cr or Fe (CrPt₃, FePt, FePt₃ and Fe₃Pt) lay about as far below.", "r²SCAN can give a metal moments that are too large, or that the real one lacks, and can choose the wrong order."], "values": {"formation_energy_eV_per_atom": -0.409, "energy_above_hull_meV_per_atom": 2, "cohesive_energy_eV_per_atom": 4.03, "band_gap_eV": 0.0, "states_at_fermi_level_per_eV_per_atom": 0.46, "unenhanced_sommerfeld_coefficient_mJ_per_K2_per_mol_of_atoms": 1.09, "density_g_per_cm3": 10.35, "volume_Å3_per_atom": 13.32, "magnetic_order": "ferromagnetic", "kind_of_order_is_decided_in_this_method": true, "net_moment_μB_per_formula_unit": 2.36, "dimensions_of_bonding": 3, "is_polar": false, "nearest_neighbours_Å": {"Cr–Rh": 2.57, "Rh–Zn": 2.58}, "neighbours": {"Cr": "8 Rh (4 at 2.57 and 4 at 2.58 Å) and 6 Zn (4 at 2.98 and 2 at 2.99 Å)", "Rh1": "6 Zn (2 at 2.58 and 4 at 2.59 Å), 2 Cr at 2.58 Å and 6 Rh (5 at 2.98 and 1 at 3.00 Å)", "Rh2": "1 Cr at 2.57 Å, 7 Zn (1 at 2.58, 5 at 2.59 and 1 at 2.60 Å) and 6 Rh (3 at 2.98 and 3 at 3.00 Å)", "Zn1": "8 Rh (4 at 2.58 and 4 at 2.59 Å), 4 Zn at 2.98 Å and 2 Cr at 2.99 Å", "Zn2": "8 Rh (2 at 2.58 and 6 at 2.59 Å), 2 Cr at 2.98 Å and 4 Zn at 2.99 Å", "Zn3": "8 Rh (6 at 2.59 and 2 at 2.60 Å) and 6 Zn (2 at 2.98 and 4 at 2.99 Å)"}, "lowest_mixture_of_other_formulas": [{"formula": "CrRh4Zn3", "space_group": "P4/mmm", "share_of_atoms": 0.667, "formation_energy_eV_per_atom": -0.399, "structure_is_by_analogy": true}, {"formula": "RhZn", "space_group": "Pm-3m", "share_of_atoms": 0.333, "formation_energy_eV_per_atom": -0.436, "structure_is_from": "the Materials Project"}], "energy_above_that_mixture_meV_per_atom": 2}, "structure": {"cell": {"a": 4.224, "b": 12.649, "c": 5.982}, "sites": [["Cr", "2a", 0, 0, 0], ["Rh", "4l", 0, 0.5, 0.249], ["Rh", "8n", 0, 0.1658, 0.2493], ["Zn", "2d", 0, 0, 0.5], ["Zn", "4i", 0, 0.3337, 0], ["Zn", "4j", 0, 0.3336, 0.5]], "relaxed_in": "r²SCAN", "before_relaxation": {"source": "a calculated one from the Alexandria database", "space_group": "Cmmm", "cell": {"a": 4.26, "b": 12.763, "c": 6.07}, "sites": [["Cr", "2a", 0, 0, 0], ["Rh", "4l", 0, 0.5, 0.2471], ["Rh", "8n", 0, 0.1645, 0.2481], ["Zn", "2d", 0, 0, 0.5], ["Zn", "4i", 0, 0.3331, 0], ["Zn", "4j", 0, 0.3329, 0.5]]}}, "notes_on_the_results": {"notes": ["The relaxed crystal is itself among the listed phases, one from Alexandria."]}, "run_times": {"relaxation_and_ground_state": ["The learned potential PET-OMat, first guess at the structure, which DFT may not use (12 atoms): 13 s on 4 vCPUs (Intel Xeon).", "r²SCAN single point, 2 runs (12 atoms): 13 s (72 k-points, spin-polarised) and 18 s (320 k-points, light settings) on 4 vCPUs (AMD EPYC).", "r²SCAN single point, 13 runs (spin-polarised): from 12 s (12 atoms, 320 k-points, light settings) to 78 s (48 atoms, 90 k-points, light settings) on 16 vCPUs, summing to 5.9 min.", "r²SCAN relaxation, 4 runs (spin-polarised): from 19 s (12 atoms, 216 k-points, 5 steps) to 90 s (24 atoms, 280 k-points, 4 steps) on 16 vCPUs (AMD EPYC), summing to 2.8 min.", "r²SCAN single point with band energies (12 atoms, 560 k-points, bands at 244 k-points, spin-polarised): 39 s on 16 vCPUs (AMD EPYC).", "Together these used 2.5 vCPU-hours."]}}